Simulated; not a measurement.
{"formula": "MnMoO4", "space_group": "P2/c", "property": "vacancy", "of": {"defect": "Mn vacancy", "charge": 0}, "method": {"name": "r²SCAN+U (U = 1.7 eV on Mn and 2.7 eV on Mo) supercell, relaxed in a fixed cell", "program": "dft", "known_error": ""}, "notes": ["It is in an antiferromagnetic supercell of 96 atoms that repeats every 11.2 Å.", "With a U, the energy of elemental Mn has a shift that is fitted to measured formation enthalpies.", "In the compound the chemical potential of Mn is at most its element's, and wherever it is lower, the vacancy costs less by as much.", "Only the neutral defect was calculated, though in a crystal with a gap a charged one may cost less.", "The remaining notes are on the crystal's structure and ground state.", "In our tests on oxides of divalent Mn or Ni, the gap in r²SCAN with a U was mostly too narrow, by up to 1.8 eV.", "r²SCAN+U can choose the wrong magnetic order, or give one to a crystal that really has none."], "values": {"formation_energy_with_its_atom_put_in_its_element_eV": 5.17, "element_as": "Mn's fitted energy", "change_of_net_moment_muB": 7.0}, "structure": {"cell": {"a": 4.803, "b": 5.765, "c": 4.958, "beta": 90.62}, "sites": [["Mn", "2e", 0, 0.1867, 0.25], ["Mo", "2f", 0.5, 0.6864, 0.25], ["O", "4g", 0.248, 0.1242, 0.6015], ["O", "4g", 0.2874, 0.3966, 0.0542]], "relaxed_in": "r²SCAN+U (U = 1.7 eV on Mn and 2.7 eV on Mo)", "starting_structure": "a calculated one from the Materials Project"}, "ground_state": {"method": "r²SCAN+U", "program": "dft", "energy_above_hull_meV_per_atom": 0, "magnetic_order": "antiferromagnetic"}, "notes_on_the_results": {"notes": ["Relaxing moves the nearest atoms: 6 O by 0.07 to 0.21 Å outwards.", "The crystal's gap in r²SCAN+U is 1.80 eV, and the vacancy leaves 2.0 empty states in it, about 0.8 eV above the valence band.", "If Mn's charge in the crystal is +2, as was assumed, its vacancy leaves two holes. A U can hold them on single atoms, so relaxations were started with them on chosen atoms, and with none chosen. In the lowest, they go mainly to 2 Mn at 3.3 Å from the empty site. The moment within those atoms' spheres is 3.4 μB, against 4.1 in the crystal. Of the three starts, one ended in that state. The start on 1 Mn at 3.3 Å and 1 Mn at 4.4 Å ended with them on 1 Mn at 3.3 Å and 1 Mn at 4.4 Å, 0.06 eV higher. The start with none chosen ended with them partly on 1 Mn at 6.9 Å, 0.08 eV higher, and with a net moment of 5.0 μB in the cell against the lowest's 7.0. No start put a lone hole on a single anion. Other placements may be lower.", "A learned potential (PET-OMat) gave DFT its first guess, and found no other low minimum by pushing the atoms around this vacancy. Four further starting structures for DFT had a new bond between two of the vacancy's anions, or one anion moved into the empty site. Those gave no clearly lower form. Also relaxed: the same site from a starting structure with bonded anions, 0.06 eV higher (its largest move is O's 0.29 Å)."]}, "run_times": {"this_property": ["The learned potential PET-OMat, relaxations of a supercell with a vacancy (95 atoms, 1 defect position): 1.7 min on 16 vCPUs (Intel Xeon).", "r²SCAN+U relaxation in a fixed cell, 14 runs (9 k-points, spin-polarised): from 81 s (95 atoms, 9 steps) to 12 min (95 atoms, 23 steps) on 16 vCPUs, summing to 92 min.", "r²SCAN+U relaxation in a fixed cell, 2 runs (95 atoms, 9 k-points, spin-polarised): 17 s (11 steps) and 23 s (20 steps) on one H100 GPU.", "r²SCAN+U single point (24 atoms, 36 k-points, spin-polarised): 22 s on 4 vCPUs (Intel Xeon Platinum 8488C).", "r²SCAN+U single point (24 atoms, 64 k-points, spin-polarised): 9 s on 16 vCPUs (AMD EPYC).", "r²SCAN+U single point (95 atoms, 16 k-points, spin-polarised): 2.2 min on 16 vCPUs (Intel Xeon).", "r²SCAN+U single point (95 atoms, 16 k-points, spin-polarised): 7 s on one H100 GPU.", "Together these used 26 vCPU-hours and 47 s of an H100.", "Its runs, timed or not, include those on the perfect crystal, but not any shared ones behind its element's energy."]}}